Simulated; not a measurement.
{"formula": "TaTe4I", "space_group": "P-1", "property": "spin–orbit splittings at the band edges", "method": {"name": "r²SCAN with spin–orbit coupling", "program": "dft", "known_error": "In our tests on 11 semiconductors with no atom heavier than tellurium, r²SCAN's split-off energies were typically 5% under the measured ones (in Carrier and Wei, arXiv:cond-mat/0403409), while its gaps are usually too narrow, and its spin splittings have had only one test against measurement (Sakano et al., arXiv:1205.3005)."}, "notes": ["The bands, and so the gap, were made self-consistent with spin–orbit coupling, with no atom moved.", "The crystal has an inversion, which with time reversal keeps every level twofold, so no band's spins are split.", "Coordinates of k are in the reciprocal axes of the conventional cell."], "caution": "The crystal's structure or ground state is in some doubt; see the notes after the results.", "values": {"r²SCAN_gap_without_the_coupling_eV": 0.45, "r²SCAN_gap_with_the_coupling_eV": 0.37, "valence_top_at": "zone-boundary point k = (0, 0.5, −0.5)", "conduction_bottom_at": "near k = (0.19, −0.15, 0.04)", "valence_spin_splitting_meV": 0, "valence_spin_splitting_coefficient_α_eV_Å": 0, "conduction_spin_splitting_meV": 0, "conduction_spin_splitting_coefficient_α_eV_Å": 0}, "structure": {"cell": {"a": 6.729, "b": 7.918, "c": 8.568, "alpha": 112.53, "beta": 102.53, "gamma": 101.03}, "sites": [["Ta", "2i", 0.2495, 0.0013, 0.4989], ["Te", "2i", 0.0315, 0.8773, 0.7069], ["Te", "2i", 0.1198, 0.3288, 0.6704], ["Te", "2i", 0.3836, 0.8568, 0.1916], ["Te", "2i", 0.4614, 0.7483, 0.5751], ["I", "2i", 0.2489, 0.4004, 0.0728]], "relaxed_in": "r²SCAN+rVV10", "starting_structure": "a calculated one from the Materials Project"}, "ground_state": {"method": "r²SCAN+rVV10", "program": "dft", "energy_above_hull_meV_per_atom": 0, "magnetic_order": "none"}, "notes_on_the_results": {"notes": ["Without the coupling, neither edge is a threefold level that lies clear of the other bands, so no split-off energy is given.", "The remaining notes are on the crystal's structure and ground state.", "In r²SCAN+rVV10, a gap as narrow as this crystal's is often half the real one, or less."]}, "run_times": {"this_property": ["r²SCAN single point (12 atoms, 36 k-points): 15 s on 4 vCPUs (AMD EPYC).", "r²SCAN single point (12 atoms, 120 k-points): 14 s on 16 vCPUs (AMD EPYC).", "r²SCAN single point with band energies, 3 runs (12 atoms, 72 k-points): from 12 s (bands at 30 k-points) to 35 s (bands at 204 k-points) on 16 vCPUs (AMD EPYC), summing to 64 s.", "r²SCAN+SOC single point with band energies (12 atoms, 48 k-points, with a search for the band edges over many further k-points): 47 s on 16 vCPUs (AMD EPYC).", "Together these used 34 vCPU-minutes."]}}